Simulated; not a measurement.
{"formula": "Hf3TiO8", "space_group": "P-1", "property": "barrier to an ion's migration", "of": {"ion": "O", "charge": -2, "mechanism": "vacancy", "path": "the easiest"}, "method": {"name": "HSE06 in a supercell, on paths from nudged elastic bands in the learned potential PET-MAD", "program": "The DFT code, with UPET 0.3.1 and ASE 3.30 for the paths", "known_error": "In our tests on 21 barriers of charged defects in insulators, nearly all of them vacancies, HSE06 missed the measured one by 0.16 eV on average and was too low in 17, where r²SCAN missed by 0.13 eV."}, "notes": ["The barrier is the least energy, above the lowest form of one isolated vacancy, at which the hops that were found join into an endless path. The energy to make the vacancy, its binding to other defects, and zero-point motion are left out.", "The supercell has 96 atoms and repeats every 10.5 Å, with the crystal's lattice held. The vacancy is made by removing O²⁻, against a uniform background charge, so no polaron goes with it. The lattice is r²SCAN's, and HSE06's own could give another barrier. The potential has no notion of charge, so its own energies may be those of another charge.", "The potential's own values come from structures that the learned potential PET-MAD relaxed and DFT didn't. The potential was trained on r²SCAN, and has no notion of charge.", "HSE06 samples the supercell's whole zone with one special k-point.", "An element's sites are numbered in the order in which the structure lists them.", "Fixed settings of the search for hops, unless a run says otherwise: BFGS relaxes the defect's forms to 0.015 eV/Å or for 150 steps, whichever comes first. A band starts with 5 to 9 images between its ends, and has springs of 1 eV/Å² and the improved tangent. FIRE moves it to 0.3 eV/Å or for 25 steps, and then, with its top image climbing and looser limits for the others, to 0.04 eV/Å or for 80 steps. A band that passes a resting place is split there. A top image that hasn't settled is then moved on its own, by BFGS. A hop is given up if its ends relax to other places, if over 0.12 eV/Å is left on its top image, or if an atom jumps over 2.2 Å between images. In a larger cell BFGS relaxes each form and saddle to 0.01 eV/Å or for 110 steps, with a saddle kept from moving along its band. Any band still running 120 minutes into the search is stopped, and so is any relaxation at 180 minutes.", "Fixed settings of DFT's correction of a hop: it takes up to 10 quasi-Newton steps, which start from the potential's force constants and move no atom over 0.2 Å. They end once the next is predicted to change the energy by under 0.02 eV, or 0.06 after the last that is allowed, and that change is added. A saddle whose first forces reach 0.15 eV/Å (rms) is also tested by a step off it, if any step is left. HSE06 takes its own such steps after the semilocal functional's, from that one's geometry and force constants wherever it has settled the cell.", "The values leave out spin–orbit coupling.", "The remaining notes are on the crystal's structure and ground state.", "In a wide-gap oxide of Ti, V, Nb, Ta, Mo or W, the gap in r²SCAN is typically 0 to 15% below the measured edge of absorption, by our tests."], "caution": "Some of these results are doubtful; see the notes after them.", "structure": {"cell": {"a": 5.044, "b": 5.26, "c": 10.203, "alpha": 90.66, "beta": 90.83, "gamma": 99.17}, "sites": [["Hf", "2i", 0.2154, 0.2859, 0.4804], ["Hf", "2i", 0.2183, 0.2916, 0.9786], ["Hf", "2i", 0.2201, 0.794, 0.7704], ["Ti", "2i", 0.2484, 0.7938, 0.2731], ["O", "2i", 0.0391, 0.0346, 0.6243], ["O", "2i", 0.0505, 0.0217, 0.1219], ["O", "2i", 0.0613, 0.533, 0.6248], ["O", "2i", 0.0633, 0.5293, 0.1342], ["O", "2i", 0.4273, 0.6471, 0.407], ["O", "2i", 0.426, 0.6567, 0.9168], ["O", "2i", 0.4337, 0.137, 0.3383], ["O", "2i", 0.4449, 0.16, 0.8323]], "relaxed_in": "r²SCAN", "starting_structure": "an ordered model of a disordered alloy, made by putting other elements into a structure from the Materials Project or the Crystallography Open Database and relaxing it with the learned potential PET-OMat"}, "values": {"barrier_eV": 0.88, "path_crosses_the_crystal": "along b", "hops_calculated_in_DFT": [{"between": "O7 and O5", "length_Å": 2.77, "saddle_above_the_lowest_form_eV": 0.78}, {"between": "O7 and O5", "length_Å": 2.67, "saddle_above_the_lowest_form_eV": 0.88}], "energy_above_the_lowest_form_eV": {"O7": 0.0, "O8": 0.05, "O5": 0.25, "O6": 0.31}, "neighbours_of_the_moving_ion": {"at_the_limiting_saddle": "1 Ti at 1.90 Å and 1 Hf at 2.24 Å", "nearest_other_atom_there": "O at 2.50 Å", "nearest_Ti_there_had_they_not_moved": "1.71 Å", "nearest_Ti_when_it_is_on_its_lattice_site": "1 at 1.87 Å"}, "by_the_learned_potential_alone": {"barrier_without_size_correction_eV": 0.79, "energies_along_the_limiting_hop_without_size_correction_eV": [0.0, 0.33, 0.68, 0.79, 0.64, 0.37, 0.23], "limiting_hop_bows_by_Å": 0.3}}, "ground_state": {"method": "r²SCAN", "program": "dft", "energy_above_hull_meV_per_atom": 27, "magnetic_order": "none"}, "notes_on_the_results": {"notes": ["As the potential relaxes it in this supercell, without DFT, the vacancy is lowest at O7. It is 0.05 eV higher at O8, 0.23 eV higher at O5, 0.40 eV higher at O6 and 0.67 eV higher at O3.", "The barrier isn't corrected for the strain between the defect and its periodic copies, which is often worth 0.1 eV. The potential's correction, from a cell of 288 atoms (14.2 Å), wasn't applied, since its energies, on structures that it relaxed and DFT didn't, shift there against each other by up to 0.09 eV, which for an anion's vacancy may come from a change of its charge in the potential, and not from strain. By a sum over point charges, the charge's interaction with its copies makes the barrier too high by about 0.5 eV divided by the static permittivity, which wasn't calculated.", "For comparison, r²SCAN by the DFT code puts the limiting saddle 0.82 eV above the same form of the vacancy, in the same supercell, where HSE06 has 0.88.", "On the vacancy as r²SCAN had relaxed it, HSE06 found forces of 0.16 eV/Å (rms), and took 1 step, which moved atoms by up to 0.05 Å. On the saddle as r²SCAN had relaxed it, HSE06 found forces of 0.16 eV/Å (rms), and took 1 step, which moved atoms by up to 0.05 Å.", "HSE06's barrier was sought only for the easiest path. In the semilocal functional, the easiest path takes 0.82 eV, and joining hops into one network in all three directions takes 0.97 eV, by a calculation that rests partly on structures which only the potential relaxed.", "In the supercell the potential has 0.79 eV for the saddle that limits its own easiest path, and on the same structures, with no atom moved, a second potential, PET-OMat, has 0.80 eV.", "The search follows a limited number of forms and hops, and can miss a lower path. Of 54 candidate hops, 13 were followed to a saddle."]}, "run_times": {"this_property": ["HSE06 single point, 15 runs: from 18 s (24 atoms, 12 k-points) to 1.7 min (95 atoms, 1 k-point, charged cell) on 16 vCPUs, summing to 18 min.", "r²SCAN single point, 13 runs: from 9 s (24 atoms, 12 k-points) to 56 s (95 atoms, 1 k-point, charged cell) on 4 vCPUs (AMD EPYC), summing to 8.9 min.", "The learned potential PET-MAD, relaxations and nudged elastic bands for a vacancy's hops (95 atoms, at least 13 paths, minima and saddles relaxed again with 287 atoms): 11 min on 16 vCPUs (AMD EPYC).", "The learned potential PET-MAD, finite-difference Hessian to precondition DFT's steps, 6 runs (95 atoms): 3.0 to 3.2 min each on 4 vCPUs (AMD EPYC), summing to 19 min.", "Together these used 9.6 vCPU-hours."]}}